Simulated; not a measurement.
{"formula": "Pd3SbO8", "space_group": "R-3m", "property": "Mössbauer parameters", "of": {"nucleus": "121Sb"}, "method": {"name": "r²SCAN", "program": "dft", "known_error": "In our tests its isomer shifts missed 16 measured ones by 0.5 mm/s on average, and its quadrupole couplings missed 83 measured ones of various elements, three of them Sb's, by 10% in the median."}, "notes": ["The parameters are for atoms at rest. Velocities are for the γ ray of 37.13 keV. The coupling is eQVzz, for the ground level's tabulated quadrupole moment Q of −543 mb (Stone, IAEA, INDC(NDS)-0833, 2021).", "The hyperfine field rests on the calculated magnetic order, leaves out its orbital and dipolar parts, and isn't given as a value. At Sb in Pd₂MnSb it was 15% too large (Phys. Rev. C 13, OSTI 7362589).", "The isomer shift is against InSb, from the density at the nucleus by a straight line that is fitted to the measured shifts of 16 sites. In our tests that line put InSb itself at +0.47 mm/s, and not at zero. How well it ranks similar crystals hasn't been tested.", "Spin–orbit coupling is left out, which can move the gradients at and beside Sb. In our tests it moved some heavy elements' by next to nothing, and Bi's in Bi₂Se₃ by over half.", "The gradients are those of the magnetic state, whose order, uneven filling of the orbitals or slight distortion can give a site a gradient or an asymmetry that the structure's symmetry forbids.", "The remaining notes are on the crystal's structure and ground state.", "Without a U, r²SCAN can turn an insulating oxide or halide with moments into a metal.", "r²SCAN can give a metal moments that are too large, or that the real one lacks, and can choose the wrong order."], "caution": "The crystal's structure or ground state is in some doubt; see the notes after the results.", "structure": {"cell": {"a": 6.105, "c": 15.142}, "sites": [["Pd", "9d", 0.5, 0, 0.5], ["Sb", "3a", 0, 0, 0], ["O", "6c", 0, 0, 0.2293], ["O", "18h", 0.146, 0.854, 0.0856]], "relaxed_in": "r²SCAN", "starting_structure": "a calculated one, made by putting other elements into a structure from the Materials Project or the Crystallography Open Database and relaxing it with the learned potential PET-OMat"}, "values": {"sites": {"Sb": {"isomer_shift_mm_per_s": 5.93, "quadrupole_coupling_mm_per_s": 4.75, "Vzz_1e21_V_per_m2": -10.8, "asymmetry": 0, "Vzz_axis": "along c", "contact_hyperfine_field_T": null}}}, "ground_state": {"method": "r²SCAN", "program": "dft", "energy_above_hull_meV_per_atom": 109, "magnetic_order": "ferromagnetic", "kind_of_order_is_decided_in_this_method": false}, "notes_on_the_results": {"notes": ["At Sb the calculation gives a contact hyperfine field of −2.0 T, counted as positive along the crystal's net spin moment.", "By Löwdin's projections, Sb's valence shell holds 1.09 s and 1.77 p electrons, of which the p orbital along the axis of Vzz holds 0.63 electrons, and the two across it 0.57 each on average. These counts move charge from anions to cations, so they compare only between sites with like neighbours, and to about 0.03 electron. In our tests an imbalance of under 0.2 electron followed the gradient poorly. In a few test crystals an s electron was worth about −19 mm/s of shift, and a p electron +1.", "The remaining notes are on the crystal's structure and ground state.", "The magnetic order is undecided, since the lowest states are too close to rank with confidence.", "The ground state's Fermi level lies about 0.6 eV above a gap of about 1.2 eV, with 1 electron between them for every 12 atoms."]}, "run_times": {"this_property": ["r²SCAN single point with electric field gradients, 2 runs (12 atoms, spin-polarised): 19 s (8×8×8 k-mesh) and 37 s (11×11×11 k-mesh) on 16 vCPUs (AMD EPYC).", "r²SCAN single point (12 atoms, 8×8×8 k-mesh, spin-polarised): 22 s on 16 vCPUs (AMD EPYC).", "Together these used 21 vCPU-minutes."]}}